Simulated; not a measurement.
{"formula": "Ti5Ir4Cu", "space_group": "P4/mmm", "property": "optical response and colour of a metal", "method": {"name": "r²SCAN", "program": "dft", "known_error": "In our tests on 21 metals, its reflectance near 633 nm missed the measured one by 4 percentage points in the median, but by 19 to 28 in copper, TiN and AuAl₂, and in an earlier test by 38 in VN."}, "notes": ["The spectrum is that of independent particles, without local fields or spin–orbit coupling. The free electrons' damping isn't calculated, but taken as 0.1 eV. The transitions between bands are smeared by 0.1 eV, and their lifetimes, which would smooth peaks and dips, are left out.", "A reflectance is a flat surface's at normal incidence, and the colour is that of its mirror reflection in daylight. They and ε are means over polarisations. The film is free-standing and has that mean ε, and the sunlight is AM1.5G. The sphere is far smaller than the wavelength, and a value for a range is a mean over photon energy. The dip is the lowest clear local minimum from 390 to 750 nm, and its place is only rough.", "The lowest plasmon is taken as the first energy at which ε₁ rises through zero with an ε₂ under 2, or under 5 if that zero is sharp. The strongest peak of energy loss can lie far higher. Over 8 eV ε₁ often grazes zero, so the plasmon can be many eV wide, and another zero could have counted. Its energy hasn't been tested against measurement."], "caution": "The crystal's structure or ground state is in some doubt; see the notes after the results.", "values": {"unscreened_plasma_energy_of_free_electrons_eV": 4.71, "least_unscreened_plasma_energy_over_polarisations_eV": 2.2, "polarisation_of_plasmon_and_onset": "across c", "lowest_plasmon_eV": 12.69, "interband_onset_eV": null, "reflectance_percent": {"450 nm": 46, "550 nm": 43, "633 nm": 39, "650 nm": 39}, "permittivity_at_633_nm": {"ε1": 5.6, "ε2": 12}, "dip_in_reflectance": {"wavelength_nm": 650, "reflectance_percent": 39}, "interband_ε2": {"0.5 eV": 77, "0.75 eV": 47, "1 eV": 28, "1.25 eV": 24, "1.5 eV": 15, "2 eV": 12, "3 eV": 20, "5 eV": 15}, "colour_CIELAB": {"L*": 71, "a*": 0, "b*": -4, "C*": 4}, "sunlight_absorbed_by_an_opaque_piece_percent": 42, "daylight_through_a_10_nm_film_percent": 30, "width_of_hyperbolic_range_eV": 0.0, "absorption_of_a_small_sphere_in_water_um2_per_um3": {"400 to 700 nm": 11, "700 to 1350 nm": 7.4}, "mean_interband_ε2_from_800_to_2500_nm": 34}, "structure": {"cell": {"a": 3.136, "c": 15.041}, "sites": [["Ti", "1a", 0, 0, 0], ["Ti", "2g", 0, 0, 0.2006], ["Ti", "2g", 0, 0, 0.4023], ["Ir", "2h", 0.5, 0.5, 0.0991], ["Ir", "2h", 0.5, 0.5, 0.2996], ["Cu", "1d", 0.5, 0.5, 0.5]], "relaxed_in": "r²SCAN", "starting_structure": "a calculated one from the Alexandria database"}, "ground_state": {"method": "r²SCAN", "program": "dft", "energy_above_hull_meV_per_atom": 88, "magnetic_order": "none"}, "notes_on_the_results": {"notes": ["The free electrons' plasma energy is 4.71 eV (5.6 across c and 2.2 along c). The plasmon is given for light polarised across c, where the crystal conducts best. That polarisation's ε₁ first rises through zero at 1.77 eV, but with an ε₂ of 8.6 that is too damped to count as a plasmon. The lowest zero that is sharp, or has little loss, is the plasmon at 12.69 eV.", "Up to 8 eV, the mean ε₂ of the transitions between bands has a local peak of 21 at 3.4 eV. For light polarised across c, the ε₂ of the transitions between bands is already over 1 at 0.3 eV, the lowest energy that is looked at, so no onset is given. A clear window, in which it stays under 1 just above the plasmon, is looked for only where the plasmon lies under 5 eV.", "At 633 nm, by axis, ε is 4.7 + 9.0i across c and 7.3 + 18i along c. Depending on the polarisation, it reflects 34% across c and 48% along c, a contrast of 13 points by the unrounded values.", "Between 0.5 and 5 eV, a small sphere of it in water absorbs with its most prominent peak at 1.68 eV, where its cross-section for each volume is 17 μm² per μm³ and ε is −2.8 + 8.5i for the polarisation that absorbs most. By 5 eV that cross-section has risen further, to 33. The sphere's plasmon needs ε₁ near −3.5 and a small ε₂.", "From 1.72 eV to 1.77 eV, ε₁ is negative for one polarisation and positive for another. But to count as hyperbolic it has to be larger in size than ε₂ in both, and no such range is 0.05 eV wide. Within that stretch it comes nearest at 1.75 eV, where ε is −0.58 + 8.5i across c and 1.0 + 18i along c.", "The remaining notes are on the crystal's structure and ground state.", "Started from a learned potential's guess instead, DFT relaxes the crystal into another form, with space group P4/mmm and 14.77 Å³ per atom, which is 45 meV per atom lower, and which the energy above the hull doesn't count."]}, "run_times": {"this_property": ["r²SCAN single point with independent-particle optics (10 atoms, 392 k-points, 171 bands, k·p interpolation between the k-points): 2.1 min on 4 vCPUs (Intel Xeon)."]}}